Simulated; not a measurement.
{"formula": "TiSnGeO6", "space_group": "P-31c", "property": "elastic stiffness", "method": {"name": "r²SCAN, from the stresses under strains of about 1% with the atoms relaxed, at 0 K", "program": "dft", "known_error": "In our tests of r²SCAN on semiconductors and insulators without moments, the bulk modulus was typically 6% from the measured one (167 crystals), and the shear modulus 4%, mostly too high (57)."}, "notes": ["The constants are the independent ones, in Voigt's notation, with x along a and y in the plane of a and b.", "The first three moduli are a polycrystal's, as Hill's means of Reuss's and Voigt's bounds, and they give the sound speeds and the Debye temperature. The hydrostatic bulk modulus is a single crystal's, in the limit of zero pressure. The minimum conductivity is Cahill's estimate of what vibrations alone would carry in the same solid fully disordered, at high temperature, and isn't the crystal's.", "An elastically stable crystal can still have unstable vibrations.", "The values leave out spin–orbit coupling.", "The remaining notes are on the crystal's structure and ground state.", "The gap in r²SCAN is typically 20 to 30% too narrow, by our tests."], "structure": {"cell": {"a": 4.95, "c": 8.871}, "sites": [["Ti", "2c", "1/3", "2/3", 0.25], ["Sn", "2b", 0, 0, 0], ["Ge", "2d", "2/3", "1/3", 0.25], ["O", "12i", 0.0093, 0.3528, 0.6331]], "relaxed_in": "r²SCAN", "starting_structure": "a calculated one from the Alexandria database"}, "values": {"bulk_modulus_GPa": 224, "shear_modulus_GPa": 115, "young_modulus_GPa": 296, "poisson_ratio": 0.28, "elastically_stable": true, "elastic_constants_GPa": {"C11": 400, "C12": 164, "C13": 151, "C33": 306, "C44": 126, "C15": 10.4}, "density_g_per_cm3": 5.91, "hydrostatic_bulk_modulus_GPa": 222, "bulk_modulus_bounds_GPa": [222, 226], "shear_modulus_bounds_GPa": [114, 117], "universal_anisotropy_index": 0.13, "bulk_over_shear_modulus": 1.94, "young_moduli_along_x_y_z_GPa": [300, 300, 225], "linear_compressibilities_along_x_y_z_per_TPa": [1.22, 1.22, 2.06], "longitudinal_sound_speed_km_per_s": 8.0, "transverse_sound_speed_km_per_s": 4.42, "mean_sound_speed_km_per_s": 4.92, "debye_temperature_K": 670, "minimum_lattice_thermal_conductivity_W_per_m_K": 2.0}, "ground_state": {"method": "r²SCAN", "program": "dft", "energy_above_hull_meV_per_atom": 63, "magnetic_order": "none"}, "run_times": {"this_property": ["r²SCAN relaxation in a fixed cell for the elastic constants, 4 runs (18 atoms, 144 k-points): from 9 s (4 steps) to 29 s (6 steps) on 16 vCPUs, summing to 70 s."]}}